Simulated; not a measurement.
{"formula": "Ba3ZnO", "space_group": "Pm-3m", "property": "magnetic ground state among collinear orders", "method": {"name": "r²SCAN+rVV10", "program": "dft", "known_error": "On metals with no moment on V to Ni or in an f shell in our tests, it told rightly whether a magnet has a net moment or is an antiferromagnet in 4 of 7, gave moments to 7 of 18 that have no magnetic order, and made weak magnets' moments several times too large. Its competing phases and elements may have used one too. Put on one zero, their energies agreed within 0.13 meV per atom in nine of ten, but about one magnetic run in fifty ended in another state."}, "notes": ["The moments are spins alone, and a site's is that within a sphere whose radius is about 0.4 of its atom's shortest bond.", "r²SCAN+rVV10 can give a metal moments that are too large, or that the real one lacks, and can choose the wrong order."], "caution": "Some of these results are doubtful; see the notes after them.", "structure": {"cell": {"a": 5.427}, "sites": [["Ba", "3c", 0, 0.5, 0.5], ["Zn", "1a", 0, 0, 0], ["O", "1b", 0.5, 0.5, 0.5]], "relaxed_in": "r²SCAN+rVV10", "starting_structure": "a calculated one from the Alexandria database"}, "values": {"magnetic_order": "antiferromagnetic", "kind_of_order_is_decided_in_this_method": true, "net_moment_μB_per_formula_unit": 0.0, "site_moments_μB": {"Ba": [0.04, -0.04, 0.0], "Zn": [0.37, -0.37]}, "list_of_orders": [{"order": "the ground state's order (spins opposed in 1/3 of the Zn–Zn pairs at 5.42 Å)", "energy_meV_per_magnetic_atom": -34}, {"order": "spins opposed in all of the Zn–Zn pairs at 5.42 Å", "energy_meV_per_magnetic_atom": -13.8}, {"order": "spins opposed in 2/3 of the Zn–Zn pairs at 5.42 Å (0.3 μB on Zn)", "energy_meV_per_magnetic_atom": -8.4}, {"order": "parallel spins (0.2 μB on Zn)", "energy_meV_per_magnetic_atom": 0}]}, "ground_state": {"method": "r²SCAN+rVV10", "program": "dft", "energy_above_hull_meV_per_atom": 52}, "notes_on_the_results": {"notes": ["By their coarse meshes of k-points, the list's energies can be several meV off.", "Spins are opposed in 1/3 of the Zn–Zn pairs at 5.43 Å and in 2/3 at 7.68 Å. The spins form alternating (100) layers, 5.4 Å apart.", "This is the lowest state found from six collinear starts. The list's distances and energies, per Zn, are from rougher runs with fewer k-points, on the structure relaxed from parallel spins. With the two compared states relaxed and with the full k-points, this state lies 33 meV per Zn below the state without moments. The list leaves out the state without moments, which lies at +5.2.", "In its magnetic order, a distortion strains the crystal by up to 1.1%, which is averaged out in the structure that is given."]}}